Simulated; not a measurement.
{"material": "amorphous SiO₂/largely crystalline HfO₂ with an oxide layer of 75% Al and 25% Sn", "family": "dipole layers between amorphous silica and largely crystalline hafnia", "design": {"dopant": "Sn", "codopant": "Al", "share": 75}, "added_cations_1e14_per_cm2": {"Al": 5.44, "Sn": 1.81}, "method": "Learned potentials made this structure. NEP89 quenched the two films, and PET-MAD relaxed them, and then, with every mass set to 25 u, melted the middle of the stack at 5000 K, held it at 3200 K for 4.5 ps, cooled it to 1400 K in 9 ps and then to 100 K, and relaxed it. r²SCAN at 500 eV (PAW, Γ point, dipole correction) then relaxed it for up to 12 steps, towards 0.12 eV/Å. Atoms tagged 0 stayed where the potentials put them, and those tagged 2 moved as one body. The undoped stacks' and crystalline oxides' values were calculated beforehand in the DFT code, with the same PAW files. A threshold shift is the vacuum step of a blank, which is the same stack with a layer of HfO₂, less this stack's.", "check_against_measurements": "This method missed its check: for six elements, differences between mean shifts were 0.32 V off, where 0.25 was allowed and predicting no change gives 0.44. That supports a large change's direction, and not its size. The other quantities are unchecked. Measured with Al alone, in other stacks: +40 mV for each 10¹⁴/cm² (Suarez-Segovia et al., IEEE Electron Device Letters), and +0.12 V for 0.56 nm of its oxide (Zheng et al., IEEE Transactions on Electron Devices, 2022). No measured shift was compared for Sn.", "limits": "There is no silicon channel, gate metal or fixed charge, and the layer was put at the interface by hand. The potentials have no explicit long-range electrostatics. PET-MAD's energies favour large dipoles more than r²SCAN's do, so it probably exaggerates differences between layers. The slab's free faces can set its gap. The melt's height is fixed by an assumed volume for each oxide, which the added thickness mostly repeats.", "note": "This is one small glass. Its step scatters from glass to glass by 0.6 to 1.2 V, depending on the layer, so only the mean of many is a prediction. A state's shares are as the DFT code divides it among the atoms, and another division would give other shares.", "zero_of_the_shifts": "The blank only adds HfO₂ to HfO₂, which should shift nothing, yet its vacuum step lies 0.26 ± 0.05 V from that of the stack with no layer, for an unknown cause. So the zero of these shifts is unsure by about that much, and those from the blank were mostly more negative than the measured ones. This layer's mean shift is negative from the blank and positive from the stack with no layer, so the calculation doesn't show which way it moves a threshold.", "threshold_shift_of_all_cells_V": {"mean": -0.05, "standard_error": 0.076, "cells": 117, "mean_from_the_stack_with_no_layer": 0.253}, "r2SCAN": {"vacuum_step_hafnia_less_silica_eV": -1.716, "slab_gap_eV": 3.374, "highest_filled_state_shares": {"O": 0.94, "Si": 0.01, "Hf": 0.03, "Sn": 0.01, "Al": 0.01}, "lowest_empty_state_shares": {"O": 0.56, "Si": 0.01, "Hf": 0.06, "Sn": 0.35, "Al": 0.03}, "threshold_shift_V": 0.662, "largest_force_left_eV_per_angstrom": 0.308, "dopants": {"Al": {"effective_coordination_number": 4.11, "oxygen_bond_angstrom": 1.788, "share_of_its_oxygens_on_Si": 0.2, "share_of_its_oxygens_on_Hf": 0.7}, "Sn": {"effective_coordination_number": 5.01, "oxygen_bond_angstrom": 2.043, "share_of_its_oxygens_on_Si": 0.1, "share_of_its_oxygens_on_Hf": 0.8}}, "Si_O_Si_bridges": 45, "oxygens_on_one_Si": 6, "O_O_bonds": 0}, "structure_from_the_learned_potentials": {"cell_angstrom": [10.5, 10.5, 29.0], "elements": "O Si O O O Si Si Si Si O O Si O O Si O O Si O O O Si O O O O O Si Si Si O O O O O Si O Si O Si O O O Si Si O O O Si Si O O Si O Si O O O O O O Si O O Si O O O O O O Si Hf O O Hf O Hf O Hf O O Hf O Hf O O O O O Hf Hf Hf O O Hf O O O Hf O Hf O Hf O O O O Hf Hf Hf Hf O Hf O O O Hf O O O O O Hf O Hf O O O O Hf O O O O Hf O O O O O Hf O O O Sn O O Al Sn Al Al Al O O O O O O O Al O O Al O", "tags": "000101101000011110101101111000110100010111000001100111101000011001010111222211211122221111112221221122221111221112222112212122111112211121222211111111111111111111111", "positions_angstrom": [[9.705, 2.914, 5.447], [5.353, 4.503, 6.858], [2.316, 9.972, 5.972], [6.308, 3.444, 10.627], [0.91, 6.389, 7.788], [9.15, 5.857, 12.401], [5.781, 9.092, 11.187], [0.956, 6.766, 6.188], [1.373, 6.962, 11.823], [6.154, 0.969, 8.053], [7.594, 1.298, 5.885], [10.492, 2.656, 8.597], [0.578, 3.699, 7.502], [7.078, 8.39, 10.522], [4.977, 2.622, 11.089], [1.357, 7.148, 10.198], [2.421, 9.996, 10.234], [9.18, 1.547, 6.224], [5.642, 10.32, 10.205], [6.654, 5.392, 6.478], [1.362, 3.217, 11.573], [2.967, 9.381, 11.65], [1.204, 1.643, 8.975], [3.16, 0.064, 12.696], [7.497, 8.483, 14.653], [5.526, 1.78, 12.313], [8.306, 5.852, 13.84], [7.882, 5.614, 7.484], [3.874, 9.891, 6.508], [2.011, 6.292, 8.973], [10.448, 6.807, 12.582], [6.204, 6.11, 10.093], [5.508, 2.968, 6.341], [2.244, 5.641, 12.146], [10.183, 0.298, 5.874], [0.75, 9.684, 6.437], [4.953, 0.424, 5.806], [7.538, 7.011, 9.859], [9.308, 1.839, 7.822], [2.461, 4.339, 11.204], [10.478, 10.306, 10.66], [3.901, 3.737, 11.547], [0.666, 5.363, 5.365], [6.073, 1.426, 6.488], [3.725, 6.947, 6.671], [9.153, 5.271, 6.639], [5.13, 4.514, 8.479], [2.295, 4.828, 9.647], [10.255, 3.104, 11.507], [10.303, 4.247, 6.181], [4.221, 5.457, 6.213], [9.867, 3.266, 9.942], [1.1, 0.039, 9.456], [8.627, 9.849, 12.524], [6.31, 4.599, 9.548], [3.804, 10.355, 8.072], [9.525, 4.292, 12.304], [2.442, 7.147, 5.735], [4.506, 8.368, 6.434], [0.769, 9.697, 8.07], [0.193, 8.203, 5.971], [7.438, 9.634, 13.581], [5.119, 3.545, 17.816], [7.91, 7.113, 8.134], [4.909, 0.551, 9.022], [1.993, 8.316, 12.389], [7.689, 4.542, 8.705], [4.32, 1.857, 9.81], [3.37, 6.848, 8.267], [4.293, 8.472, 11.28], [8.591, 6.356, 10.937], [10.007, 0.141, 12.196], [0.949, 6.631, 23.196], [0.94, 2.629, 21.628], [0.948, 5.154, 21.812], [4.446, 1.377, 23.209], [9.719, 8.945, 19.955], [2.746, 10.255, 18.327], [2.698, 5.48, 23.628], [0.866, 2.46, 19.447], [0.186, 3.356, 17.722], [4.252, 6.004, 18.144], [6.196, 4.04, 22.102], [6.198, 0.228, 23.635], [0.945, 1.374, 23.208], [7.944, 10.407, 21.814], [4.452, 1.056, 17.739], [2.71, 3.826, 19.753], [6.187, 9.086, 19.959], [1.872, 10.464, 15.672], [7.918, 2.654, 19.441], [6.161, 10.363, 18.342], [7.947, 6.63, 23.199], [4.443, 7.878, 21.621], [0.946, 10.409, 21.807], [6.256, 5.304, 18.057], [2.695, 2.67, 23.583], [7.942, 2.63, 21.623], [2.675, 6.618, 19.958], [8.453, 7.157, 15.788], [6.199, 7.92, 23.576], [7.946, 1.378, 23.207], [4.448, 10.405, 21.82], [2.696, 4.038, 22.107], [9.745, 3.762, 20.004], [7.491, 7.046, 17.572], [2.768, 1.295, 19.679], [9.103, 2.681, 15.336], [6.196, 9.292, 22.104], [9.696, 9.294, 22.093], [4.496, 2.464, 19.504], [0.837, 2.155, 16.132], [6.24, 6.571, 19.692], [4.447, 6.625, 23.204], [2.69, 7.923, 23.574], [9.689, 2.674, 23.585], [7.942, 7.88, 21.614], [0.836, 7.44, 19.502], [9.503, 6.47, 19.217], [9.698, 5.485, 23.626], [4.446, 5.154, 21.813], [9.554, 1.254, 19.487], [9.697, 7.925, 23.564], [4.439, 7.636, 19.526], [4.443, 2.626, 21.623], [2.695, 9.291, 22.099], [6.564, 5.433, 15.991], [1.573, 2.214, 14.352], [2.592, 3.026, 16.739], [4.492, 9.058, 18.006], [7.917, 7.77, 19.439], [9.698, 0.23, 23.624], [6.197, 5.478, 23.627], [1.091, 5.753, 18.231], [2.817, 9.117, 19.972], [9.867, 10.192, 18.275], [2.692, 0.228, 23.627], [6.199, 1.292, 19.723], [7.946, 5.157, 21.811], [0.949, 7.879, 21.61], [6.194, 2.671, 23.578], [9.695, 4.042, 22.108], [9.396, 5.394, 16.301], [1.031, 8.943, 18.124], [6.184, 3.828, 19.985], [7.95, 4.268, 15.289], [7.423, 1.361, 17.437], [8.038, 4.189, 18.134], [0.318, 9.705, 15.174], [4.433, 2.565, 16.261], [2.716, 5.31, 18.746], [2.539, 0.762, 14.154], [8.198, 1.259, 15.865], [1.048, 0.987, 17.945], [6.093, 9.529, 12.714], [6.226, 2.853, 15.1], [9.728, 1.74, 12.174], [0.414, 10.262, 13.489], [10.067, 8.245, 15.735], [4.24, 1.217, 14.782], [9.854, 4.959, 18.089], [7.992, 9.424, 18.096], [9.737, 0.362, 16.161], [5.778, 1.542, 13.95], [7.22, 0.546, 14.481]]}, "structure_after_r2SCAN": {"cell_angstrom": [10.5, 10.5, 29.0], "elements": "O Si O O O Si Si Si Si O O Si O O Si O O Si O O O Si O O O O O Si Si Si O O O O O Si O Si O Si O O O Si Si O O O Si Si O O Si O Si O O O O O O Si O O Si O O O O O O Si Hf O O Hf O Hf O Hf O O Hf O Hf O O O O O Hf Hf Hf O O Hf O O O Hf O Hf O Hf O O O O Hf Hf Hf Hf O Hf O O O Hf O O O O O Hf O Hf O O O O Hf O O O O Hf O O O O O Hf O O O Sn O O Al Sn Al Al Al O O O O O O O Al O O Al O", "tags": "000101101000011110101101111000110100010111000001100111101000011001010111222211211122221111112221221122221111221112222112212122111112211121222211111111111111111111111", "positions_angstrom": [[9.705, 2.914, 5.447], [5.353, 4.503, 6.858], [2.316, 9.972, 5.972], [6.256, 3.549, 10.644], [0.91, 6.389, 7.788], [9.174, 6.007, 12.295], [5.821, 9.119, 11.166], [0.956, 6.766, 6.188], [1.508, 7.008, 11.811], [6.154, 0.969, 8.053], [7.594, 1.298, 5.885], [10.492, 2.656, 8.597], [0.578, 3.699, 7.502], [7.107, 8.474, 10.444], [4.957, 2.641, 11.004], [1.43, 7.191, 10.192], [2.424, 10.009, 10.239], [9.18, 1.547, 6.224], [5.611, 10.365, 10.229], [6.654, 5.392, 6.478], [1.228, 3.444, 11.664], [3.051, 9.411, 11.63], [1.204, 1.643, 8.975], [3.375, 0.108, 12.615], [7.422, 9.075, 14.83], [5.608, 1.761, 12.143], [8.329, 6.256, 13.677], [7.882, 5.614, 7.484], [3.874, 9.891, 6.508], [2.011, 6.292, 8.973], [10.589, 6.743, 12.516], [6.257, 6.168, 10.091], [5.508, 2.968, 6.341], [2.451, 5.732, 12.12], [10.183, 0.298, 5.874], [0.75, 9.684, 6.437], [4.953, 0.424, 5.806], [7.571, 7.091, 9.809], [9.308, 1.839, 7.822], [2.455, 4.385, 11.219], [10.453, 10.382, 10.591], [3.818, 3.634, 11.567], [0.666, 5.363, 5.365], [6.073, 1.426, 6.488], [3.725, 6.947, 6.671], [9.153, 5.271, 6.639], [5.13, 4.514, 8.479], [2.278, 4.828, 9.651], [10.144, 3.228, 11.495], [10.303, 4.247, 6.181], [4.221, 5.457, 6.213], [9.851, 3.308, 9.91], [1.114, 0.047, 9.438], [8.766, 9.907, 12.571], [6.311, 4.662, 9.537], [3.804, 10.355, 8.072], [9.305, 4.392, 12.231], [2.442, 7.147, 5.735], [4.506, 8.368, 6.434], [0.769, 9.697, 8.07], [0.193, 8.203, 5.971], [7.477, 9.943, 13.518], [5.08, 4.205, 17.417], [7.91, 7.113, 8.134], [4.909, 0.551, 9.022], [2.078, 8.369, 12.402], [7.689, 4.542, 8.705], [4.311, 1.897, 9.72], [3.37, 6.848, 8.267], [4.351, 8.457, 11.253], [8.711, 6.516, 10.816], [10.089, 0.252, 12.134], [1.048, 7.373, 22.725], [1.039, 3.371, 21.157], [1.047, 5.896, 21.341], [4.545, 2.119, 22.737], [9.807, 9.66, 19.518], [2.825, 10.844, 17.671], [2.797, 6.222, 23.157], [1.021, 3.093, 19.019], [0.417, 4.09, 17.406], [4.34, 6.709, 17.714], [6.295, 4.782, 21.631], [6.297, 0.971, 23.163], [1.044, 2.116, 22.736], [8.043, 11.149, 21.342], [4.539, 1.727, 17.279], [2.813, 4.515, 19.312], [6.268, 9.802, 19.496], [2.286, 10.44, 15.49], [8.02, 3.253, 18.999], [6.267, 10.989, 17.858], [8.046, 7.372, 22.727], [4.542, 8.62, 21.149], [1.045, 11.151, 21.335], [6.269, 5.93, 17.744], [2.794, 3.413, 23.111], [8.041, 3.372, 21.151], [2.791, 7.292, 19.557], [8.573, 7.566, 15.424], [6.298, 8.662, 23.105], [8.045, 2.12, 22.735], [4.546, 11.147, 21.348], [2.795, 4.78, 21.635], [9.795, 4.519, 19.506], [7.673, 7.476, 17.261], [2.829, 1.954, 19.13], [9.266, 3.196, 15.044], [6.295, 10.034, 21.633], [9.794, 10.037, 21.621], [4.554, 3.089, 19.051], [0.868, 2.954, 15.72], [6.294, 7.278, 19.324], [4.546, 7.367, 22.732], [2.789, 8.665, 23.102], [9.788, 3.416, 23.113], [8.041, 8.622, 21.142], [0.974, 8.178, 19.068], [9.653, 7.149, 18.904], [9.796, 6.227, 23.155], [4.545, 5.896, 21.342], [9.723, 1.949, 19.088], [9.796, 8.667, 23.092], [4.52, 8.34, 19.074], [4.542, 3.368, 21.152], [2.794, 10.033, 21.627], [6.554, 5.954, 15.688], [1.752, 2.275, 14.178], [2.639, 3.935, 16.102], [4.618, 9.712, 17.515], [8.023, 8.399, 19.016], [9.797, 0.972, 23.153], [6.296, 6.22, 23.155], [1.22, 6.506, 17.815], [2.854, 9.786, 19.429], [9.893, 10.884, 17.847], [2.791, 0.97, 23.156], [6.311, 1.973, 19.213], [8.045, 5.899, 21.34], [1.048, 8.621, 21.138], [6.292, 3.413, 23.106], [9.794, 4.784, 21.636], [9.554, 5.865, 16.054], [1.024, 9.648, 17.65], [6.32, 4.535, 19.511], [7.987, 4.686, 15.358], [7.752, 1.862, 17.032], [8.02, 4.599, 17.527], [0.606, 9.986, 14.99], [4.442, 3.254, 15.815], [2.818, 6.004, 18.315], [2.81, 0.895, 14.037], [8.47, 1.662, 15.433], [1.156, 1.706, 17.343], [6.19, 9.583, 12.658], [6.307, 3.361, 14.801], [9.684, 1.831, 12.15], [0.664, 10.451, 13.288], [10.2, 8.58, 15.379], [4.384, 1.669, 14.575], [10.057, 5.634, 17.829], [8.078, 9.975, 17.658], [9.961, 0.768, 15.708], [5.915, 1.961, 13.761], [7.37, 1.003, 14.17]]}, "run_times": ["melt and quench of 2 cells with the learned potential PET-MAD, 64 runs (165 atoms): 2,051 to 6,573 s each on 4 vCPUs (AMD EPYC, Intel Xeon).", "r²SCAN relaxation, 127 runs (165 atoms): 98 to 1,062 s each on 16 vCPUs (AMD EPYC, Intel Xeon).", "HSE06 single point, 3 runs (165 atoms): 389 to 684 s each on 16 vCPUs (AMD EPYC)."]}